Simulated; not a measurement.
{"formula": "Ba2Fe2As2N", "space_group": "C2/m", "property": "magnetic ground state among collinear orders", "method": {"name": "r²SCAN", "program": "dft", "known_error": "On insulators without a U in our tests, it told rightly whether a magnet has a net moment or is an antiferromagnet in 124 of 135, missed measured ordered moments by 0.4 μB on average, and gave an order to 9 of 22 that really have none. Its competing phases and elements may have used any of our builds. Put on one zero, their energies agreed within 0.13 meV per atom in nine of ten, but about one magnetic run in fifty ended in another state."}, "notes": ["The moments are spins alone, and a site's is that within a sphere whose radius is about 0.4 of its atom's shortest bond.", "r²SCAN's large moments can open a gap in a chalcogenide or pnictide of Fe, Co or Ni that is really a metal, as FeSe is, though a real gap may also be over twice as wide."], "caution": "Some of these results are doubtful; see the notes after them.", "structure": {"cell": {"a": 11.738, "b": 4.122, "c": 7.592, "beta": 122.42}, "sites": [["Ba", "4i", 0.4497, 0, 0.6986], ["Fe", "4i", 0.1751, 0, 0.0641], ["As", "4i", 0.1973, 0, 0.7549], ["N", "2a", 0, 0, 0]], "relaxed_in": "r²SCAN", "starting_structure": "a calculated one from the Alexandria database"}, "values": {"magnetic_order": "antiferromagnetic", "kind_of_order_is_decided_in_this_method": true, "net_moment_μB_per_formula_unit": 0.0, "site_moments_μB": {"Fe": [2.76, -2.76]}, "list_of_orders": [{"order": "the ground state's order (spins opposed in half of the Fe–Fe pairs at 3.09 Å, all at 3.87 Å, all at 7.06 Å and all at 7.36 Å)", "energy_meV_per_magnetic_atom": -459}, {"order": "spins opposed in half of the Fe–Fe pairs at 3.09 Å, all at 3.87 Å, all at 7.06 Å and none at 7.36 Å", "energy_meV_per_magnetic_atom": -457}, {"order": "spins opposed in half of the Fe–Fe pairs at 3.09 Å, all at 3.87 Å, none at 7.06 Å and all at 7.36 Å", "energy_meV_per_magnetic_atom": -454}, {"order": "spins opposed in half of the Fe–Fe pairs at 3.09 Å, all at 3.87 Å, none at 7.06 Å and none at 7.36 Å", "energy_meV_per_magnetic_atom": -451}, {"order": "parallel spins", "energy_meV_per_magnetic_atom": 0}]}, "ground_state": {"method": "r²SCAN", "program": "dft", "energy_above_hull_meV_per_atom": 0}, "notes_on_the_results": {"notes": ["By their coarse meshes of k-points, the list's energies can be several meV off.", "Spins are opposed in half of the Fe–Fe pairs at 3.18 Å and in all at 3.68 Å. The pairs that N bridges at over 140° are Fe–N–Fe at 3.68 Å (180°), all opposed.", "This is the lowest state found from 15 collinear starts. The list's distances and energies, per Fe, are from rougher runs with fewer k-points, on the structure relaxed from parallel spins. With the two compared states relaxed and with the full k-points, this state lies 521 meV per Fe below parallel spins. The list leaves out further states, from −313 up. In the list, the state at 0 is a metal.", "In its magnetic order, a distortion shifts atoms by up to 0.03 Å, which is averaged out in the structure that is given."]}}